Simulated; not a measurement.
{"formula": "Ti4GeSi7", "space_group": "P-1", "property": "a calculation that gave no result", "of": {"calculation": "a search for hops corrected by DFT", "settings": {"ion": "Si", "by": "interstitial", "directions": 1}}, "method": {"name": "a search for hops corrected by DFT, for the crystal as relaxed in r²SCAN", "program": "UPET 0.3.1, and the DFT code"}, "structure": {"cell": {"a": 7.152, "b": 7.91, "c": 7.931, "alpha": 89.77, "beta": 63.2, "gamma": 63.12}, "sites": [["Ti", "2i", 0.0044, 0.2903, 0.4467], ["Ti", "2i", 0.2472, 0.7085, 0.0511], ["Ti", "2i", 0.2579, 0.29, 0.9482], ["Ti", "2i", 0.4922, 0.7085, 0.553], ["Ge", "2i", 0.0746, 0.3806, 0.7202], ["Si", "2i", 0.062, 0.9993, 0.6249], ["Si", "2i", 0.175, 0.6223, 0.7817], ["Si", "2i", 0.1875, -0.0003, 0.8752], ["Si", "2i", 0.3129, 0.9994, 0.1247], ["Si", "2i", 0.3279, 0.3776, 0.2205], ["Si", "2i", 0.4295, 0.6127, 0.2782], ["Si", "2i", 0.4366, 0.0002, 0.3748]], "relaxed_in": "r²SCAN", "starting_structure": "an ordered model of a disordered alloy, made by putting other elements into a structure from the Materials Project or the Crystallography Open Database and relaxing it with the learned potential PET-OMat"}, "ground_state": {"method": "r²SCAN", "program": "dft", "energy_above_hull_meV_per_atom": 21, "magnetic_order": "none"}, "notes_on_the_results": {"notes": ["No barrier is given for interstitial Si, since one candidate hop's saddle wasn't reached or wasn't sought, and the learned potential's rough energy halfway along it leaves open that this hop gives a lower path. The search ran in the learned potential PET-MAD, in a supercell of 48 atoms that repeats every 7.9 Å, with the crystal's lattice held. The interstitial is neutral, since the crystal is a metal. As the potential relaxes it, without DFT, the interstitial can rest in several forms. Form A is at (0.27, 0.87, 0.34), with 5 Si at 2.20 to 2.26 Å and 5 Ti at 2.68 to 2.79 Å. Form B, which is 0.11 eV higher, is at (0.48, 0.12, 0.16), with 5 Si at 2.20 to 2.27 Å and 5 Ti at 2.71 to 2.76 Å. Form C, which is 0.11 eV higher, is at (0.98, 0.12, 0.16), with 5 Si at 2.20 to 2.27 Å and 5 Ti at 2.69 to 2.76 Å. Form D, which is 0.49 eV higher, is at (0.24, 0.12, 0.65), with 4 Si at 2.24 Å and 1 Ge at 2.25 Å. In r²SCAN, with the potential's correction for the cell's size, form A is the lowest, and form B is 0.17 eV higher and form C is 0.17 eV higher. Energies are counted from the interstitial's lowest form, and the potential's values, with the same correction for the cell's size, are in brackets. Those values, all of the potential's other figures below and the lengths of the hops come from structures that the potential relaxed and DFT didn't. The interstitial's hops calculated in r²SCAN are one from form A to form C, in which 2 atoms move together, by 1.97 and 1.96 Å, with its saddle at 0.85 eV (1.10); one from form A to form B, in which 2 atoms move together, by 1.97 and 1.97 Å, at 0.90 eV (1.16); one from form B to form D, in which 2 atoms move together, by 1.94 and 1.94 Å, at 1.09 eV (1.34); one from form B to form C, in which 2 atoms move together, by 1.98 and 1.97 Å, at 1.16 eV (1.23); one from form B to form C, in which 2 atoms move together, by 1.99 and 1.97 Å, at 1.23 eV (1.33). The potential's own energies, on structures that it relaxed and DFT didn't, give 1.23 eV. Taken as they stand, DFT's give a path along c at 1.16 eV, which includes −0.02 eV for the cell's size, from structures that the potential relaxed and DFT didn't. That figure fails a check, so it may be far off, and doesn't count as a value. In the supercell the potential has 1.25 eV for the saddle that limits its own easiest path, and on the same structures, with no atom moved, a second potential, PET-OMat, has 1.09 eV."]}, "run_times": {"this_calculation": ["The learned potential PET-MAD, relaxations and nudged elastic bands for an interstitial's hops, then single points of the smaller cell in PET-OMat (49 atoms, at least 67 paths, minima and saddles relaxed again with 289 atoms): 67 min on 16 vCPUs (AMD EPYC).", "The learned potential PET-MAD, finite-difference Hessian to precondition DFT's steps, 8 runs (49 atoms): 45 to 56 s each on 4 vCPUs (AMD EPYC), summing to 6.6 min.", "r²SCAN single point, 19 runs (49 atoms, 84 k-points): 48 s to 4.0 min each on 16 vCPUs, summing to 25 min.", "Together these used 25 vCPU-hours."]}}